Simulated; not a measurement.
{"formula": "BeSeO3·H2O", "space_group": "P2_12_12_1", "property": "point defect", "of": {"defect": "N on O's site", "site": ["O", "4a", 0.091, 0.0874, 0.0836]}, "method": {"name": "r²SCAN supercell at one k-point, searched from several starting structures in PBEsol, corrected for its size, and set against HSE06's band edges", "program": "VASP 6.6.1, with our DFT code for the band edges and the permittivity, and pydefect 0.10.1 for the correction", "known_error": "Twenty-four acceptors' levels were 0.26 eV from measured ones on average, and mostly too deep; formation energies were 0.5 eV off for Schottky and Frenkel pairs, nearly all in halides, and a like calculation of neutral oxygen vacancies was 0.8 eV off."}, "notes": ["H₂, N₂ and O₂ are taken as no richer than at 1000 K and 1 bar, and all else is at 0 K.", "The remaining notes are on the crystal's structure and ground state.", "The gap in r²SCAN is typically 20 to 30% too narrow, by our tests."], "caution": "Some of these results are doubtful; see the notes after them.", "structure": {"cell": {"a": 5.593, "b": 7.524, "c": 7.819}, "sites": [["Be", "4a", 0.114, 0.2383, 0.2323], ["H", "4a", 0.1325, 0.5918, 0.5588], ["H", "4a", 0.2269, 0.5381, 0.1845], ["Se", "4a", 0.2077, 0.0842, 0.5764], ["O", "4a", 0.091, 0.0874, 0.0836], ["O", "4a", 0.1614, 0.767, 0.2117], ["O", "4a", 0.21, 0.8302, 0.8841], ["O", "4a", 0.2336, 0.4152, 0.142]], "relaxed_in": "r²SCAN", "starting_structure": "a calculated one from the Materials Project"}, "values": {"host_band_gap_eV": 6.58, "stable_charges": [1, 0, -1], "transition_levels": [{"charges": "+1/0", "above_valence_band_eV": 0.41, "below_conduction_band_eV": 6.17}, {"charges": "0/-1", "above_valence_band_eV": 2.3, "below_conduction_band_eV": 4.28}], "formation_energy_with_fermi_level_at_valence_band_top_eV": {"+1": 3.95, "0": 4.36, "-1": 6.66}, "formation_energy_with_fermi_level_in_mid_gap_eV": 3.37, "growth_for_these_energies": {"favours_the_defect": "most", "chemical_potentials_from_elements_at_0_K_eV": {"N": -1.03, "O": -1.23}, "in_equilibrium_with": ["N₂ gas at 1000 K and 1 bar", "elemental Se", "solid Be(OH)₂ from the Materials Project"]}, "unpaired_electrons": {"+1": 0, "0": 1, "-1": 0}, "capture_of_a_carrier": {"charge_before": 0, "captures": "electron", "zero_phonon_line_eV": 4.28, "relaxation_energy_eV": 1.7, "mean_phonon_energy_meV": 100, "huang_rhys_factor": 17.1, "classical_barrier_to_nonradiative_capture_eV": 0.98, "emission_peak_if_radiative_eV": 2.59, "emission_width_at_300_K_eV": 0.99}}, "ground_state": {"method": "r²SCAN", "program": "our DFT code", "energy_above_hull_meV_per_atom": 0, "magnetic_order": "none"}, "notes_on_the_results": {"notes": ["Charges from +1 to −1 were calculated, in a supercell of 128 atoms whose images lie 11.2 Å apart. There, at one mean-value k-point, away from Γ, VASP relaxed eleven defect structures with PBEsol, and then, with r²SCAN, the best at each charge that the defect held. A relaxation stops, often at its first step in the second functional, once it is predicted to gain under 4 meV more in the first or 8 meV in the second, and that gain is counted. One that runs out of steps may have up to 50 meV left. The size correction (after Kumagai and Oba) uses a static permittivity of 4.4 to 6.1 by axis. Of three sites it is on the one that is lowest at a charge of −1, by 0.24 and 0.42 eV in PBEsol. Its other charges were started only there, and on another site its levels may differ. Of the four sites that O has, only three were calculated.", "Aligned by the mean electrostatic potential, HSE06's valence-band top lies 0.70 eV below r²SCAN's, and its conduction-band bottom 0.45 eV above r²SCAN's, whose gap is 5.43 eV with the supercell's settings. Unless it is said below, a deep level stays put while those edges move, so its depth changes by that edge's shift.", "At a charge of −1, it has 1 H at 1.06 Å, 1 Be at 1.65 Å and 1 Se at 1.71 Å, where O had 1 Be at 1.63 Å, 1 H at 1.67 Å and 1 Se at 1.71 Å. At a charge of 0, with one unpaired electron and 79% of the atoms' spin on one N, it has 1 H at 1.58 Å, 1 Be at 1.72 Å and 1 Se at 1.80 Å, where O had 1 Be at 1.63 Å, 1 H at 1.67 Å and 1 Se at 1.71 Å. At a charge of +1, it has 1 Se at 1.65 Å and 1 Be at 1.76 Å, where O had 1 Be at 1.63 Å, 1 H at 1.67 Å and 1 Se at 1.71 Å (of which 1 H is now 2.04 Å away), and lies 0.5 Å off the site.", "At a charge of 0 the defect can capture an electron from the conduction-band bottom, which frees 4.28 eV. The atoms then move, by 2.4 amu^½ Å in mass-weighted distance, and give 1.70 eV to phonons, so the emission peaks at 2.59 eV. Of that relaxation, 0.34 eV is the correction for the cell's size, mostly for the ions' polarisation beyond it. The motion and its forces are only those within the cell. By the forces that set off that motion, the phonons' mean energy is 100 meV, and so the Huang–Rhys factor is 17. That makes the band 0.97 eV wide at half its height in the cold, and 0.99 eV at 300 K. The two states' parabolas cross 0.98 eV up, which is the classical barrier to capture without light. Any error in HSE06's gap passes into these energies. Stiff modes rule the phonons' mean energy, so the Huang–Rhys factor is a lower bound. The electron is taken from its band's edge, though by this method it first traps itself in this crystal, by 1.43 eV, which would lower the zero-phonon line by as much. In our tests in GaN, this method's emission peaks were 0.15 to 0.9 eV too low.", "The level (+1/0) lies inside r²SCAN's own valence band, and would leave the gap if it moved with that edge to HSE06's. By this method, the last hole at a charge of +1 is bound hardly more deeply, if at all, than one that traps itself in the perfect crystal, which gains 0.72 eV with its self-interaction avoided. So it may belong or pass to the host, and that charge may not be stable. Only the nearest neighbours are listed, so longer bonds may be left out. HSE06 often makes so wide a gap too narrow, by a few tenths of an eV or, in the widest, by over 2 eV, so levels may lie further from one edge or both than is given, and one just inside the true gap may be missed. The edges' error also passes into the formation energies of charged states, and of those with a shallow or localised carrier."]}, "run_times": {"this_property": ["Our DFT code, r²SCAN single point (32 atoms, 36 k-points): 30 s on 4 vCPUs (Intel Xeon).", "Our DFT code, HSE06 single point with band energies (32 atoms, 16 k-points, bands at 1 k-point): 62 s on 16 vCPUs (AMD EPYC).", "Our DFT code, r²SCAN single point with band energies (32 atoms, 54 k-points, bands at 4 k-points): 25 s on 4 vCPUs (AMD EPYC).", "Our DFT code, r²SCAN DFPT Γ-point phonons, permittivity and Born charges with their ground state (32 atoms, 36 k-points, further k-points of its own for the field's response): 80 s on 16 vCPUs (AMD EPYC).", "pydefect, finite-size charge corrections, 12 runs: 2 to 3 s each on 4 vCPUs (AMD EPYC), summing to 32 s.", "Its runs, timed or not, include those on the perfect crystal, and any on an element, but not those behind its hull of competing phases."]}}